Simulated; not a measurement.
{"formula": "Ba4AsCl5", "space_group": "Immm", "property": "refractive index and optical absorption", "method": {"name": "r²SCAN+rVV10 by independent particles, moved to HSE06's gap, without excitons, local fields, phonons or spin–orbit coupling", "program": "dft", "known_error": "In our tests on 54 crystals with direct gaps over 1.2 eV, it missed the refractive index measured below the gap by 3% on average, while Abbe numbers were about a quarter too high, and absorption near the edge was often only half the measured."}, "notes": ["The onsets share the error of HSE06's gap. In our tests on 150 semiconductors to which it gave 1 to 4 eV, HSE06 missed the measured gap by 0.3 eV on average, and was up to about 1 eV too narrow in ionic ones.", "The remaining notes are on the crystal's structure and ground state.", "The gap of a halide in r²SCAN+rVV10 is typically 25 to 35% too narrow, by our tests."], "structure": {"cell": {"a": 4.787, "b": 8.544, "c": 17.519}, "sites": [["Ba", "4g", 0, 0.2479, 0], ["Ba", "4i", 0, 0, 0.3108], ["As", "2c", 0.5, 0.5, 0], ["Cl", "2b", 0, 0.5, 0.5], ["Cl", "8l", 0, 0.2606, 0.1756]], "relaxed_in": "r²SCAN+rVV10", "starting_structure": "a calculated one from the Alexandria database"}, "values": {"refractive_index_at_long_wavelengths": 1.95, "electronic_permittivity": 3.82, "refractive_index_at_589_nm": 2.13, "refractive_index_at_589_nm_by_polarisation": {"along a": 2.25, "along b": 2.05, "along c": 2.08}, "birefringence_at_long_wavelengths": 0.049, "birefringence_at_589_nm": 0.197, "abbe_number": null, "onset_of_direct_absorption_at_1_per_μm_eV": 2.25, "onset_above_band_gap_eV": 0.0, "onset_of_direct_absorption_at_10_per_μm_eV": 3.1, "direct_absorption_at_589_nm_per_μm": 0, "efficiency_of_an_ideal_solar_cell_0.5_μm_thick_by_direct_absorption_percent": 17.2}, "ground_state": {"method": "r²SCAN+rVV10", "program": "dft", "energy_above_hull_meV_per_atom": 50, "magnetic_order": "none"}, "notes_on_the_results": {"notes": ["Every transition is moved up by 0.46 eV, which makes the least direct gap 2.24 eV, as in HSE06. That is also its band gap.", "The transition across r²SCAN+rVV10's least direct gap, at Γ, is allowed: its Kane energy 2|p|²/m is 1.06 eV, as a mean over polarisations (3.2 along a, 0.00 along b and 0.00 along c).", "Some polarisation reaches 1 per μm at 2.24 eV, and at 2.81 eV all of them do, a spread of 0.57 eV. By axis, it is first reached at 2.24 eV along a, 2.43 eV along b and 2.81 eV along c.", "Up to 9 eV, the mean ε₂, smoothed by 0.1 eV, has peaks of 2.5 at 3.4 eV and 3.4 at 5.8 eV.", "The mean index rises by 0.0740 from 656 to 486 nm, for an Abbe number of 15.3, which doesn't count, since the crystal absorbs at or near those wavelengths.", "Sunlight (AM1.5G) offers 9.9 mA/cm² above the band gap of 2.24 eV, of which a film 500 nm thick on a mirror, with no reflection at its front, absorbs 9.6. With only the radiative loss of a perfect absorber with that gap, a film's efficiency would be 17.2%."]}, "run_times": {"this_property": ["HSE06 single point with band energies (10 atoms, 36 k-points, bands at 4 k-points): 35 s on 16 vCPUs (Intel Xeon).", "r²SCAN+rVV10 single point with independent-particle optics (10 atoms, 48 k-points, 127 bands, k·p interpolation between the k-points): 86 s on 4 vCPUs (Intel Xeon).", "r²SCAN+rVV10 single point with independent-particle optics (10 atoms, 48 k-points, 1 k-point for the optics, 41 empty bands): 53 s on 4 vCPUs (Intel Xeon).", "Together these used 19 vCPU-minutes."]}}